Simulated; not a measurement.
{"material": "amorphous SiO₂/largely crystalline HfO₂ with an oxide layer of 50% Hg and 50% Ta", "family": "dipole layers between amorphous silica and largely crystalline hafnia", "design": {"dopant": "Hg", "codopant": "Ta", "share": 50}, "added_cations_1e14_per_cm2": {"Hg": 3.63, "Ta": 3.63}, "method": "Learned potentials made this structure. NEP89 quenched the two films, and PET-MAD relaxed them, and then, with every mass set to 25 u, melted the middle of the stack at 5000 K, held it at 3200 K for 4.5 ps, cooled it to 1400 K in 9 ps and then to 100 K, and relaxed it. r²SCAN at 500 eV (PAW, Γ point, dipole correction) then relaxed it for up to 12 steps, towards 0.12 eV/Å. Atoms tagged 0 stayed where the potentials put them, and those tagged 2 moved as one body. The undoped stacks' and crystalline oxides' values were calculated beforehand in the DFT code, with the same PAW files. A threshold shift is the vacuum step of a blank, which is the same stack with a layer of HfO₂, less this stack's.", "check_against_measurements": "This method missed its check: for six elements, differences between mean shifts were 0.32 V off, where 0.25 was allowed and predicting no change gives 0.44. That supports a large change's direction, and not its size. The other quantities are unchecked. No measured shift was compared for Hg.", "limits": "There is no silicon channel, gate metal or fixed charge, and the layer was put at the interface by hand. The potentials have no explicit long-range electrostatics. PET-MAD's energies favour large dipoles more than r²SCAN's do, so it probably exaggerates differences between layers. The slab's free faces can set its gap. The melt's height is fixed by an assumed volume for each oxide, which the added thickness mostly repeats.", "note": "This is one small glass. Its step scatters from glass to glass by 0.6 to 1.2 V, depending on the layer, so only the mean of many is a prediction. A state's shares are as the DFT code divides it among the atoms, and another division would give other shares.", "zero_of_the_shifts": "The blank only adds HfO₂ to HfO₂, which should shift nothing, yet its vacuum step lies 0.26 ± 0.05 V from that of the stack with no layer, for an unknown cause. So the zero of these shifts is unsure by about that much, and those from the blank were mostly more negative than the measured ones.", "r2SCAN": {"vacuum_step_hafnia_less_silica_eV": -1.055, "slab_gap_eV": 2.994, "highest_filled_state_shares": {"O": 0.95, "Si": 0.0, "Hf": 0.05, "Hg": 0.0, "Ta": 0.0}, "lowest_empty_state_shares": {"O": 0.49, "Si": 0.01, "Hf": 0.06, "Hg": 0.43, "Ta": 0.01}, "threshold_shift_V": -0.625, "largest_force_left_eV_per_angstrom": 0.08, "dopants": {"Hg": {"effective_coordination_number": 2.07, "oxygen_bond_angstrom": 2.015, "share_of_its_oxygens_on_Si": 0.43, "share_of_its_oxygens_on_Hf": 0.29}, "Ta": {"effective_coordination_number": 4.57, "oxygen_bond_angstrom": 1.912, "share_of_its_oxygens_on_Si": 0.22, "share_of_its_oxygens_on_Hf": 0.61}}, "Si_O_Si_bridges": 43, "oxygens_on_one_Si": 10, "O_O_bonds": 0}, "structure_from_the_learned_potentials": {"cell_angstrom": [10.5, 10.5, 30.0], "elements": "O O Si O O Si O Si Si O O O Si O O O O O O O O O O Si O O O O O Si Si O Si Si O O O O Si O O O O Si Si O Si Si Si O O Si Si O Si O O O Si O O O Si O Si O O Si O O O Si O O Hf O O O Hf O Hf O O O O O O Hf O O Hf O O O O O Hf O Hf O Hf O Hf O Hf Hf O Hf Hf Hf O Hf O O Hf O O Hf O Hf O Hf O O O O O O O O Hf Hf O Hf O O O O Hf O Hf O O O O O O O O Hg O O O Hg O Hg Hg O O Ta O O O Ta Ta Ta", "tags": "1011100100000111101111000110011001011110001000101000001011010010000110101212212112111221121111211222112222122221212121221122122111121112222112121111111111111111111111", "positions_angstrom": [[6.545, 7.012, 11.394], [4.267, 9.809, 9.05], [4.414, 1.696, 11.184], [9.625, 1.463, 13.842], [4.13, 1.377, 12.749], [1.011, 0.326, 7.003], [6.202, 9.382, 7.13], [6.296, 10.132, 12.026], [4.406, 6.244, 7.472], [1.91, 1.123, 5.902], [3.037, 5.492, 7.862], [6.726, 3.792, 5.442], [10.164, 8.204, 6.89], [1.221, 6.71, 10.201], [6.993, 0.179, 13.386], [9.437, 8.141, 17.15], [9.303, 4.261, 10.905], [7.624, 4.59, 7.86], [2.028, 9.472, 10.689], [1.354, 7.881, 18.666], [4.166, 3.323, 11.062], [3.208, 1.205, 10.222], [8.337, 10.475, 8.12], [10.288, 6.881, 9.432], [7.386, 8.302, 9.169], [1.967, 3.891, 9.656], [7.677, 9.355, 11.479], [5.408, 3.419, 7.724], [9.9, 5.67, 8.426], [1.38, 9.372, 12.18], [5.13, 7.364, 12.192], [10.489, 1.35, 7.708], [3.357, 1.663, 6.428], [2.552, 3.73, 11.166], [8.288, 2.269, 6.789], [2.699, 2.06, 14.767], [3.841, 7.021, 11.229], [3.926, 7.913, 17.074], [7.71, 7.894, 10.675], [9.252, 4.658, 5.938], [2.946, 2.609, 7.709], [0.332, 9.541, 6.277], [5.156, 9.018, 12.273], [2.288, 4.052, 8.038], [7.985, 3.82, 6.47], [8.599, 2.178, 9.424], [8.133, 3.178, 10.622], [4.647, 9.438, 7.509], [2.808, 10.293, 9.554], [0.233, 6.815, 6.255], [1.908, 10.267, 8.227], [6.268, 4.406, 8.713], [8.918, 1.454, 8.027], [4.84, 5.424, 6.106], [9.817, 9.535, 16.422], [10.433, 8.205, 8.504], [1.712, 7.804, 12.565], [6.704, 3.867, 10.151], [7.622, 9.087, 7.784], [9.154, 7.16, 10.603], [4.16, 0.255, 6.656], [5.475, 5.844, 8.68], [2.585, 1.53, 13.275], [4.175, 7.852, 7.262], [10.364, 5.351, 6.894], [8.543, 8.26, 6.731], [1.026, 4.237, 7.036], [2.255, 6.703, 11.463], [5.075, 6.66, 13.63], [4.233, 2.712, 5.512], [7.822, 2.358, 11.975], [5.255, 3.833, 6.127], [1.479, 6.708, 16.207], [6.677, 0.761, 24.498], [6.884, 2.515, 20.428], [6.68, 4.26, 24.507], [1.425, 0.759, 24.498], [5.568, 4.283, 20.85], [2.721, 9.501, 24.129], [8.021, 0.686, 20.36], [7.005, 6.052, 20.406], [9.447, 2.508, 22.738], [5.502, 0.807, 20.88], [0.421, 5.682, 18.719], [8.058, 4.185, 20.66], [9.118, 7.76, 24.55], [6.725, 6.007, 22.546], [4.317, 4.358, 19.179], [5.514, 2.472, 18.964], [6.722, 9.51, 22.54], [1.723, 6.031, 20.37], [9.235, 0.333, 17.188], [5.63, 6.089, 18.966], [5.613, 7.769, 20.903], [6.726, 2.517, 22.544], [2.853, 4.251, 20.631], [9.509, 4.224, 19.175], [1.473, 6.005, 22.546], [2.724, 2.504, 24.132], [6.677, 7.762, 24.499], [6.81, 9.535, 20.503], [0.171, 4.796, 14.564], [7.973, 9.507, 24.124], [4.193, 9.503, 22.738], [0.059, 0.758, 23.024], [7.974, 2.506, 24.128], [5.474, 9.608, 18.994], [7.974, 6.007, 24.131], [2.722, 6.002, 24.133], [0.059, 7.757, 23.025], [3.867, 7.754, 24.556], [3.534, 2.62, 16.479], [3.872, 4.253, 24.558], [8.07, 8.023, 20.213], [5.308, 7.755, 23.028], [0.304, 7.597, 20.898], [4.196, 6.005, 22.745], [9.594, 0.917, 19.099], [1.425, 7.754, 24.501], [0.062, 4.258, 23.028], [1.805, 3.702, 16.655], [1.579, 9.445, 20.359], [9.118, 0.755, 24.549], [9.445, 9.509, 22.732], [3.09, 2.563, 18.695], [3.866, 0.749, 24.551], [1.476, 2.514, 22.545], [10.299, 9.575, 19.298], [0.317, 4.28, 20.878], [2.914, 7.829, 20.69], [4.308, 7.736, 19.189], [5.313, 4.257, 23.032], [4.25, 0.909, 17.19], [1.701, 2.542, 20.411], [0.364, 0.854, 20.9], [4.198, 2.507, 22.744], [1.472, 9.505, 22.542], [9.121, 4.256, 24.552], [5.307, 0.755, 23.026], [9.464, 4.314, 17.058], [9.723, 7.54, 19.022], [1.429, 4.257, 24.506], [8.413, 5.956, 18.961], [9.446, 6.007, 22.742], [9.196, 9.421, 14.907], [1.972, 0.027, 13.152], [0.297, 2.529, 18.944], [2.858, 0.792, 20.513], [8.176, 2.569, 18.665], [9.975, 4.409, 12.761], [10.284, 9.623, 12.188], [0.978, 9.622, 16.274], [3.163, 6.016, 18.918], [7.109, 2.689, 16.887], [5.778, 0.813, 10.992], [4.69, 5.702, 15.388], [6.722, 2.696, 13.622], [2.947, 9.68, 18.737], [2.262, 5.136, 11.956], [0.542, 4.964, 16.341], [4.442, 4.408, 16.982], [1.895, 2.612, 12.206], [5.729, 2.829, 15.375], [8.972, 10.427, 13.356], [2.094, 8.257, 17.033], [4.232, 0.748, 19.093]]}, "structure_after_r2SCAN": {"cell_angstrom": [10.5, 10.5, 30.0], "elements": "O O Si O O Si O Si Si O O O Si O O O O O O O O O O Si O O O O O Si Si O Si Si O O O O Si O O O O Si Si O Si Si Si O O Si Si O Si O O O Si O O O Si O Si O O Si O O O Si O O Hf O O O Hf O Hf O O O O O O Hf O O Hf O O O O O Hf O Hf O Hf O Hf O Hf Hf O Hf Hf Hf O Hf O O Hf O O Hf O Hf O Hf O O O O O O O O Hf Hf O Hf O O O O Hf O Hf O O O O O O O O Hg O O O Hg O Hg Hg O O Ta O O O Ta Ta Ta", "tags": "1011100100000111101111000110011001011110001000101000001011010010000110101212212112111221121111211222112222122221212121221122122111121112222112121111111111111111111111", "positions_angstrom": [[6.535, 7.091, 11.394], [4.267, 9.809, 9.05], [4.346, 1.752, 11.167], [9.756, 1.68, 13.677], [4.028, 1.431, 12.723], [1.011, 0.326, 7.003], [6.202, 9.382, 7.13], [6.272, 10.231, 11.979], [4.406, 6.244, 7.472], [1.91, 1.123, 5.902], [3.037, 5.492, 7.862], [6.726, 3.792, 5.442], [10.164, 8.204, 6.89], [1.218, 6.713, 10.182], [6.95, 0.311, 13.327], [9.296, 8.468, 16.906], [9.273, 4.279, 10.863], [7.624, 4.59, 7.86], [2.052, 9.478, 10.672], [1.212, 8.177, 18.465], [4.115, 3.377, 11.041], [3.175, 1.239, 10.177], [8.337, 10.475, 8.12], [10.288, 6.881, 9.432], [7.386, 8.302, 9.169], [1.922, 3.921, 9.637], [7.645, 9.451, 11.414], [5.408, 3.419, 7.724], [9.9, 5.67, 8.426], [1.323, 9.429, 12.123], [5.1, 7.484, 12.131], [10.489, 1.35, 7.708], [3.357, 1.663, 6.428], [2.504, 3.787, 11.147], [8.288, 2.269, 6.789], [2.518, 2.194, 14.681], [3.804, 7.106, 11.195], [3.81, 8.215, 16.878], [7.717, 7.952, 10.682], [9.252, 4.658, 5.938], [2.946, 2.609, 7.709], [0.332, 9.541, 6.277], [5.12, 9.128, 12.178], [2.288, 4.052, 8.038], [7.985, 3.82, 6.47], [8.599, 2.178, 9.424], [8.133, 3.179, 10.598], [4.647, 9.438, 7.509], [2.814, 10.309, 9.544], [0.233, 6.815, 6.255], [1.908, 10.267, 8.227], [6.268, 4.406, 8.713], [8.918, 1.454, 8.027], [4.84, 5.424, 6.106], [9.706, 9.859, 16.179], [10.433, 8.205, 8.504], [1.624, 7.858, 12.529], [6.693, 3.856, 10.154], [7.622, 9.087, 7.784], [9.153, 7.186, 10.608], [4.16, 0.255, 6.656], [5.475, 5.844, 8.68], [2.466, 1.59, 13.22], [4.175, 7.852, 7.262], [10.364, 5.351, 6.894], [8.543, 8.26, 6.731], [1.026, 4.237, 7.036], [2.23, 6.76, 11.457], [5.02, 6.855, 13.587], [4.233, 2.712, 5.512], [7.859, 2.293, 11.927], [5.255, 3.833, 6.127], [1.353, 7.089, 16.018], [6.506, 1.087, 24.264], [6.722, 2.834, 20.205], [6.509, 4.587, 24.273], [1.254, 1.085, 24.264], [5.414, 4.6, 20.632], [2.55, 9.828, 23.895], [7.849, 0.998, 20.097], [6.855, 6.374, 20.176], [9.276, 2.835, 22.504], [5.331, 1.118, 20.646], [0.282, 5.98, 18.429], [7.896, 4.492, 20.418], [8.947, 8.087, 24.316], [6.554, 6.334, 22.312], [4.153, 4.659, 18.994], [5.344, 2.775, 18.759], [6.55, 9.837, 22.306], [1.564, 6.352, 20.141], [9.088, 0.652, 16.93], [5.489, 6.384, 18.74], [5.464, 8.083, 20.671], [6.555, 2.844, 22.31], [2.682, 4.553, 20.419], [9.34, 4.54, 18.924], [1.302, 6.331, 22.312], [2.552, 2.831, 23.898], [6.506, 8.088, 24.265], [6.655, 9.851, 20.276], [0.053, 5.268, 14.418], [7.802, 9.834, 23.89], [4.022, 9.83, 22.504], [-0.112, 1.085, 22.79], [7.803, 2.833, 23.894], [5.315, 9.915, 18.772], [7.803, 6.334, 23.897], [2.551, 6.329, 23.899], [-0.112, 8.084, 22.791], [3.696, 8.081, 24.322], [3.352, 2.896, 16.327], [3.7, 4.579, 24.324], [7.912, 8.359, 19.956], [5.137, 8.081, 22.794], [0.133, 7.912, 20.656], [4.025, 6.332, 22.511], [9.43, 1.229, 18.84], [1.254, 8.081, 24.267], [-0.109, 4.584, 22.794], [1.676, 4.081, 16.44], [1.417, 9.75, 20.13], [8.947, 1.082, 24.315], [9.274, 9.835, 22.498], [2.905, 2.86, 18.478], [3.695, 1.076, 24.317], [1.305, 2.841, 22.311], [10.146, 9.896, 19.056], [0.148, 4.616, 20.626], [2.762, 8.151, 20.479], [4.167, 8.033, 18.974], [5.142, 4.584, 22.798], [4.123, 1.202, 16.995], [1.517, 2.852, 20.182], [0.183, 1.182, 20.656], [4.027, 2.834, 22.51], [1.301, 9.832, 22.308], [8.95, 4.582, 24.318], [5.136, 1.082, 22.792], [9.304, 4.623, 16.826], [9.57, 7.872, 18.773], [1.258, 4.584, 24.272], [8.272, 6.282, 18.742], [9.275, 6.334, 22.508], [9.152, 9.695, 14.647], [1.91, 0.062, 13.123], [0.13, 2.842, 18.702], [2.689, 1.098, 20.288], [8.004, 2.888, 18.424], [9.892, 4.64, 12.699], [10.25, 9.779, 12.008], [0.86, 9.983, 16.09], [3.021, 6.321, 18.718], [6.937, 3.008, 16.671], [5.733, 0.92, 10.965], [4.624, 5.924, 15.304], [6.65, 2.792, 13.481], [2.782, 9.979, 18.507], [2.261, 5.194, 11.949], [0.408, 5.353, 16.216], [4.326, 4.638, 16.837], [1.81, 2.652, 12.119], [5.591, 3.157, 15.143], [8.969, 10.733, 13.118], [1.988, 8.624, 16.85], [4.084, 1.046, 18.894]]}, "run_times": ["melt and quench of 2 cells with the learned potential PET-MAD, 64 runs (166 atoms): 2,967 to 5,848 s each on 4 vCPUs (AMD EPYC, Intel Xeon).", "r²SCAN relaxation, 120 runs (166 atoms): 178 to 1,209 s each on 16 vCPUs (AMD EPYC, Intel Xeon).", "HSE06 single point, 3 runs (166 atoms): 631 to 930 s each on 16 vCPUs (AMD EPYC, Intel Xeon)."]}